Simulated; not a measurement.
{"formula": "Rb2CuAsO4", "space_group": "P2_1/m", "property": "refractive index and optical absorption", "method": {"name": "r²SCAN by independent particles, moved to HSE06's gap, without excitons, local fields, phonons or spin–orbit coupling", "program": "dft", "known_error": "In our tests on 54 crystals with direct gaps over 1.2 eV, it missed the refractive index measured below the gap by 3% on average, while Abbe numbers were about a quarter too high, and absorption near the edge was often only half the measured."}, "notes": ["The onsets share the error of HSE06's gap. In our tests on 80 compounds of Cu or Ag, HSE06 missed the measured gap by 0.35 eV on average, and was usually too narrow.", "The remaining notes are on the crystal's structure and ground state.", "r²SCAN binds monovalent Cu in oxides too weakly against divalent Cu and the metal, by about 0.1 eV for each Cu atom in our test against measurement. So it makes Cu₂O unstable against CuO and Cu, though the real one is stable.", "r²SCAN puts Cu's and Ag's filled d levels too high, so such a compound's gap is typically 0.8 to 1.5 eV too narrow, and can close."], "structure": {"cell": {"a": 6.267, "b": 6.025, "c": 8.076, "beta": 98.37}, "sites": [["Rb", "2e", 0.191, 0.25, 0.526], ["Rb", "2e", 0.5392, 0.25, 0.1687], ["Cu", "2a", 0, 0, 0], ["As", "2e", 0.7365, 0.25, 0.7209], ["O", "2e", 0.5142, 0.25, 0.8137], ["O", "2e", 0.6897, 0.25, 0.5116], ["O", "4f", 0.1097, 0.5172, 0.221]], "relaxed_in": "r²SCAN", "starting_structure": "a guess, made by putting other elements into another crystal's structure, and relaxing or resizing it with learned potentials"}, "values": {"refractive_index_at_long_wavelengths": 1.69, "electronic_permittivity": 2.87, "refractive_index_at_589_nm": 1.72, "refractive_index_at_589_nm_by_polarisation": {"at 13° from a": 1.69, "at 22° from c": 1.7, "along b": 1.77}, "birefringence_at_long_wavelengths": 0.063, "birefringence_at_589_nm": 0.082, "abbe_number": 31, "onset_of_direct_absorption_at_1_per_μm_eV": 4.61, "onset_above_band_gap_eV": 1.1, "onset_of_direct_absorption_at_10_per_μm_eV": 4.8, "direct_absorption_at_589_nm_per_μm": 0, "efficiency_of_an_ideal_solar_cell_0.5_μm_thick_by_direct_absorption_percent": 0.0}, "ground_state": {"method": "r²SCAN", "program": "dft", "energy_above_hull_meV_per_atom": 1, "magnetic_order": "none"}, "notes_on_the_results": {"notes": ["Every transition is moved up by 1.14 eV, which makes the least direct gap 3.51 eV, as in HSE06. That is also its band gap.", "The transition across r²SCAN's least direct gap, at Γ, is forbidden or nearly so: its Kane energy 2|p|²/m is under 0.01 eV. The first transition at that point whose mean Kane energy is 1 eV or more lies 1.23 eV higher.", "Direct absorption that is under 1 per μm, but can still matter in a thick piece, begins at the least direct gap of 3.51 eV.", "Some polarisation reaches 1 per μm at 4.52 eV, and at 5.63 eV all of them do, a spread of 1.11 eV. The first polarisation lies along b and the last nearly perpendicular to the ab plane, 90° apart.", "Up to 11 eV, the mean ε₂, smoothed by 0.1 eV, has peaks of 1.5 at 5.2 eV, 2.2 at 6.9 eV, 2.0 at 9.9 eV and 2.0 at 10.8 eV."]}, "run_times": {"this_property": ["HSE06 single point with band energies (16 atoms, 36 k-points, bands at 3 k-points): 45 s on 16 vCPUs (Intel Xeon).", "r²SCAN single point with independent-particle optics (16 atoms, 60 k-points, 30-point k-mesh for the optics, 136 bands, k·p interpolation between the k-points): 87 s on 4 vCPUs (Intel Xeon).", "r²SCAN single point with independent-particle optics (16 atoms, 60 k-points, 1 k-point for the optics, 26 empty bands): 37 s on 4 vCPUs (Intel Xeon).", "Together these used 20 vCPU-minutes."]}}